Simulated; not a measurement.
{"material": "amorphous SiO₂/largely crystalline HfO₂ with an oxide layer of 50% Al and 50% Na", "family": "dipole layers between amorphous silica and largely crystalline hafnia", "design": {"dopant": "Na", "codopant": "Al", "share": 50}, "added_cations_1e14_per_cm2": {"Al": 3.63, "Na": 3.63}, "method": "Learned potentials made this structure. NEP89 quenched the two films, and PET-MAD relaxed them, and then, with every mass set to 25 u, melted the middle of the stack at 5000 K, held it at 3200 K for 4.5 ps, cooled it to 1400 K in 9 ps and then to 100 K, and relaxed it. r²SCAN at 500 eV (PAW, Γ point, dipole correction) then relaxed it for up to 12 steps, towards 0.12 eV/Å. Atoms tagged 0 stayed where the potentials put them, and those tagged 2 moved as one body. The undoped stacks' and crystalline oxides' values were calculated beforehand in the DFT code, with the same PAW files. A threshold shift is the vacuum step of a blank, which is the same stack with a layer of HfO₂, less this stack's.", "check_against_measurements": "This method missed its check: for six elements, differences between mean shifts were 0.32 V off, where 0.25 was allowed and predicting no change gives 0.44. That supports a large change's direction, and not its size. The other quantities are unchecked. Measured with Al alone, in other stacks: +40 mV for each 10¹⁴/cm² (Suarez-Segovia et al., IEEE Electron Device Letters), and +0.12 V for 0.56 nm of its oxide (Zheng et al., IEEE Transactions on Electron Devices, 2022). No measured shift was compared for Na.", "limits": "There is no silicon channel, gate metal or fixed charge, and the layer was put at the interface by hand. The potentials have no explicit long-range electrostatics. PET-MAD's energies favour large dipoles more than r²SCAN's do, so it probably exaggerates differences between layers. The slab's free faces can set its gap. The melt's height is fixed by an assumed volume for each oxide, which the added thickness mostly repeats.", "note": "This is one small glass. Its step scatters from glass to glass by 0.6 to 1.2 V, depending on the layer, so only the mean of many is a prediction. A state's shares are as the DFT code divides it among the atoms, and another division would give other shares.", "zero_of_the_shifts": "The blank only adds HfO₂ to HfO₂, which should shift nothing, yet its vacuum step lies 0.26 ± 0.05 V from that of the stack with no layer, for an unknown cause. So the zero of these shifts is unsure by about that much, and those from the blank were mostly more negative than the measured ones.", "threshold_shift_of_all_cells_V": {"mean": -0.811, "standard_error": 0.077, "cells": 125, "mean_from_the_stack_with_no_layer": -0.545}, "r2SCAN": {"vacuum_step_hafnia_less_silica_eV": 0.1, "slab_gap_eV": 3.266, "highest_filled_state_shares": {"O": 0.94, "Si": 0.05, "Hf": 0.0, "Na": 0.01, "Al": 0.0}, "lowest_empty_state_shares": {"O": 0.62, "Si": 0.31, "Hf": 0.01, "Na": 0.03, "Al": 0.03}, "threshold_shift_V": -1.528, "largest_force_left_eV_per_angstrom": 0.046, "dopants": {"Al": {"effective_coordination_number": 3.71, "oxygen_bond_angstrom": 1.767, "share_of_its_oxygens_on_Si": 0.44, "share_of_its_oxygens_on_Hf": 0.56}, "Na": {"effective_coordination_number": 4.93, "oxygen_bond_angstrom": 2.365, "share_of_its_oxygens_on_Si": 0.43, "share_of_its_oxygens_on_Hf": 0.62}}, "Si_O_Si_bridges": 43, "oxygens_on_one_Si": 10, "O_O_bonds": 0}, "structure_from_the_learned_potentials": {"cell_angstrom": [10.5, 10.5, 28.0], "elements": "O Si Si Si O O O Si O O O Si Si O Si O Si Si Si O Si O O Si O O O Si Si O O O O O Si O O Si O O Si O O O O Si O O Si O O O O Si O Si O O O Si Si O O Si O O O O O O O O O O O O O O O Hf O O O Hf O O O Hf O O Hf O Hf O O O O Hf O O O Hf O O Hf O O Hf Hf Hf O O O Hf O Hf O O O O O Hf Hf Hf Hf O O O Hf Hf O O Hf O O O Hf Hf Hf O Hf O O O O O Na Al O Na O O O Al Na Al Al O O Na", "tags": "0011110000011011100100011010011000111010011111001101010011111000110111101221211111121212122121112112222112212112212122121212211112221222112122211111111111111111", "positions_angstrom": [[3.377, 3.662, 5.828], [4.443, 4.417, 6.812], [7.003, 6.388, 8.987], [6.194, 1.23, 11.015], [6.219, 8.993, 13.797], [7.19, 6.584, 13.228], [4.053, 10.207, 8.277], [3.452, 9.07, 7.274], [10.32, 10.194, 5.642], [0.429, 7.787, 6.925], [9.6, 4.135, 7.14], [10.379, 7.121, 14.831], [5.441, 0.54, 8.768], [0.727, 4.237, 5.185], [3.09, 3.822, 12.281], [6.402, 10.357, 10.083], [1.816, 8.886, 13.204], [1.226, 7.245, 8.274], [0.24, 4.218, 8.258], [2.71, 5.385, 12.511], [5.361, 7.169, 6.757], [0.87, 9.965, 8.097], [9.397, 2.346, 5.151], [8.658, 6.266, 12.573], [0.688, 1.383, 9.913], [4.699, 8.564, 6.37], [9.403, 9.867, 9.628], [9.644, 3.925, 5.553], [10.428, 0.563, 8.772], [9.161, 7.73, 15.711], [8.11, 7.483, 9.491], [4.219, 6.012, 6.69], [7.773, 5.666, 7.784], [6.551, 6.678, 5.765], [0.436, 2.709, 10.764], [4.806, 7.121, 12.35], [10.388, 3.84, 9.793], [0.819, 9.331, 6.597], [4.165, 3.804, 11.069], [2.749, 7.837, 8.112], [1.814, 3.294, 6.031], [8.534, 4.748, 11.898], [9.895, 2.343, 11.974], [2.918, 8.787, 14.371], [2.34, 7.96, 11.929], [3.369, 6.704, 11.737], [6.019, 4.172, 6.42], [0.948, 5.666, 8.37], [9.444, 8.213, 10.137], [5.106, 1.772, 9.869], [9.992, 1.498, 7.519], [9.668, 6.025, 13.823], [1.41, 1.772, 5.621], [4.51, 4.772, 9.785], [2.364, 9.515, 6.146], [7.235, 5.285, 6.274], [1.46, 10.452, 12.828], [1.714, 2.89, 11.797], [0.395, 7.744, 9.604], [8.36, 3.144, 12.321], [5.83, 7.467, 13.585], [4.112, 3.984, 8.337], [5.928, 7.349, 8.284], [10.37, 1.303, 5.937], [6.099, 5.293, 9.809], [5.792, 0.939, 12.526], [1.483, 3.366, 7.629], [9.235, 7.517, 11.642], [6.386, 0.713, 7.548], [5.09, 6.97, 14.965], [3.622, 6.123, 10.201], [8.346, 4.826, 5.158], [6.455, 8.854, 16.942], [3.373, 5.33, 21.031], [10.372, 0.079, 21.028], [8.196, 2.965, 13.892], [6.871, 7.857, 20.841], [3.442, 6.774, 16.998], [8.056, 3.382, 16.829], [3.185, 8.269, 18.671], [5.507, 4.11, 15.614], [1.515, 1.46, 19.216], [0.276, 2.035, 14.607], [10.372, 3.856, 22.417], [3.718, 9.254, 16.829], [8.621, 2.562, 22.788], [1.749, 4.019, 18.905], [1.622, 1.192, 21.311], [3.558, 1.533, 17.061], [5.121, 7.814, 22.797], [3.373, 3.854, 22.414], [7.041, 0.955, 17.336], [5.124, 1.191, 21.311], [8.858, 1.426, 19.239], [8.4, 6.652, 19.191], [8.799, 9.273, 18.279], [3.371, 2.603, 20.828], [8.293, 9.404, 16.302], [5.042, 9.211, 19.018], [1.626, 5.002, 22.848], [3.372, 0.076, 21.025], [8.622, 6.448, 21.328], [1.621, 2.562, 22.782], [5.116, 1.404, 19.142], [9.054, 1.948, 15.669], [8.622, 10.258, 22.845], [10.373, 5.332, 21.036], [6.743, 7.816, 18.71], [10.371, 9.111, 22.424], [4.216, 2.702, 15.438], [1.854, 6.678, 19.048], [5.122, 2.561, 22.783], [10.365, 2.607, 20.83], [1.708, 5.496, 17.424], [5.123, 5.001, 22.847], [10.388, 0.19, 18.369], [10.363, 7.858, 20.842], [8.619, 7.815, 22.803], [7.428, 2.369, 11.232], [6.871, 2.605, 20.829], [5.27, 3.795, 18.424], [8.622, 1.195, 21.314], [7.06, 2.535, 18.601], [5.124, 6.443, 21.325], [6.874, 3.854, 22.416], [1.468, 9.344, 18.421], [5.14, 6.602, 19.045], [10.42, 2.122, 17.308], [5.204, 0.079, 17.476], [3.372, 9.11, 22.42], [6.874, 5.33, 21.033], [1.623, 10.257, 22.842], [10.344, 3.262, 18.89], [5.121, 10.257, 22.843], [1.619, 7.815, 22.795], [8.624, 5.003, 22.849], [5.092, 5.355, 17.178], [3.336, 2.72, 18.678], [6.872, 9.109, 22.423], [9.989, 0.016, 16.369], [1.622, 6.444, 21.325], [6.873, 0.077, 21.028], [3.37, 7.855, 20.84], [8.428, 3.985, 19.235], [0.454, 8.278, 13.841], [3.399, 3.034, 13.634], [7.531, 4.889, 15.058], [8.431, 5.268, 18.024], [5.189, 0.936, 15.25], [10.313, 7.634, 18.634], [10.2, 5.091, 17.706], [3.193, 4.112, 16.845], [1.021, 6.474, 15.754], [6.277, 0.227, 14.035], [7.52, 9.446, 8.146], [3.784, 7.961, 15.64], [0.791, 1.524, 13.103], [7.901, 0.369, 14.838], [7.003, 6.03, 17.221], [1.928, 10.491, 16.042]]}, "structure_after_r2SCAN": {"cell_angstrom": [10.5, 10.5, 28.0], "elements": "O Si Si Si O O O Si O O O Si Si O Si O Si Si Si O Si O O Si O O O Si Si O O O O O Si O O Si O O Si O O O O Si O O Si O O O O Si O Si O O O Si Si O O Si O O O O O O O O O O O O O O O Hf O O O Hf O O O Hf O O Hf O Hf O O O O Hf O O O Hf O O Hf O O Hf Hf Hf O O O Hf O Hf O O O O O Hf Hf Hf Hf O O O Hf Hf O O Hf O O O Hf Hf Hf O Hf O O O O O Na Al O Na O O O Al Na Al Al O O Na", "tags": "0011110000011011100100011010011000111010011111001101010011111000110111101221211111121212122121112112222112212112212122121212211112221222112122211111111111111111", "positions_angstrom": [[3.377, 3.662, 5.828], [4.443, 4.417, 6.812], [7.019, 6.407, 8.981], [6.266, 1.32, 10.823], [6.277, 9.055, 13.504], [7.237, 6.605, 13.079], [4.053, 10.207, 8.277], [3.452, 9.07, 7.274], [10.32, 10.194, 5.642], [0.429, 7.787, 6.925], [9.6, 4.135, 7.14], [10.471, 7.216, 14.602], [5.462, 0.56, 8.631], [0.727, 4.237, 5.185], [3.089, 3.884, 12.194], [6.474, 10.432, 9.911], [1.897, 8.977, 12.994], [1.226, 7.245, 8.274], [0.24, 4.218, 8.258], [2.743, 5.455, 12.418], [5.361, 7.169, 6.757], [0.87, 9.965, 8.097], [9.397, 2.346, 5.151], [8.706, 6.301, 12.444], [0.733, 1.403, 9.858], [4.699, 8.564, 6.37], [9.399, 9.916, 9.605], [9.644, 3.925, 5.553], [10.428, 0.563, 8.772], [9.252, 7.824, 15.466], [8.126, 7.532, 9.409], [4.219, 6.012, 6.69], [7.773, 5.666, 7.784], [6.551, 6.678, 5.765], [0.438, 2.729, 10.687], [4.871, 7.144, 12.152], [10.322, 3.846, 9.753], [0.819, 9.331, 6.597], [4.218, 3.823, 11.04], [2.749, 7.837, 8.112], [1.814, 3.294, 6.031], [8.593, 4.807, 11.726], [9.913, 2.356, 11.88], [3.004, 8.852, 14.139], [2.409, 8.032, 11.72], [3.407, 6.752, 11.603], [6.019, 4.172, 6.42], [0.948, 5.666, 8.37], [9.438, 8.265, 10.085], [5.177, 1.844, 9.677], [9.992, 1.498, 7.519], [9.761, 6.068, 13.646], [1.41, 1.772, 5.621], [4.542, 4.78, 9.751], [2.364, 9.515, 6.146], [7.235, 5.285, 6.274], [1.572, 10.556, 12.649], [1.727, 2.98, 11.662], [0.384, 7.774, 9.57], [8.401, 3.202, 12.15], [5.892, 7.521, 13.382], [4.112, 3.984, 8.337], [5.928, 7.349, 8.284], [10.37, 1.303, 5.937], [6.124, 5.305, 9.798], [5.846, 1.044, 12.325], [1.483, 3.366, 7.629], [9.227, 7.603, 11.57], [6.348, 0.679, 7.361], [5.157, 7.043, 14.756], [3.621, 6.115, 10.088], [8.346, 4.826, 5.158], [6.538, 8.932, 16.646], [3.462, 5.417, 20.728], [10.461, 0.166, 20.725], [8.198, 3.048, 13.709], [6.961, 7.945, 20.538], [3.512, 6.844, 16.741], [8.147, 3.483, 16.577], [3.276, 8.346, 18.409], [5.562, 4.203, 15.294], [1.627, 1.532, 18.912], [0.342, 2.19, 14.433], [10.462, 3.943, 22.114], [3.813, 9.331, 16.577], [8.71, 2.65, 22.486], [1.815, 4.102, 18.631], [1.712, 1.28, 21.008], [3.635, 1.586, 16.803], [5.211, 7.902, 22.494], [3.462, 3.942, 22.111], [7.164, 1.038, 17.032], [5.213, 1.279, 21.008], [8.943, 1.524, 18.94], [8.488, 6.74, 18.885], [8.865, 9.361, 18.019], [3.46, 2.691, 20.525], [8.376, 9.501, 16.045], [5.147, 9.295, 18.751], [1.716, 5.09, 22.545], [3.462, 0.164, 20.722], [8.712, 6.535, 21.025], [1.711, 2.649, 22.479], [5.216, 1.487, 18.844], [9.107, 2.027, 15.454], [8.712, 10.346, 22.542], [10.462, 5.419, 20.733], [6.84, 7.905, 18.422], [10.461, 9.199, 22.121], [4.31, 2.764, 15.23], [1.932, 6.764, 18.766], [5.212, 2.648, 22.48], [10.454, 2.695, 20.527], [1.789, 5.569, 17.16], [5.212, 5.089, 22.544], [10.476, 0.278, 18.111], [10.453, 7.946, 20.539], [8.709, 7.903, 22.5], [7.5, 2.451, 11.014], [6.96, 2.693, 20.526], [5.366, 3.863, 18.1], [8.711, 1.283, 21.011], [7.144, 2.622, 18.324], [5.214, 6.531, 21.022], [6.963, 3.942, 22.113], [1.554, 9.424, 18.124], [5.223, 6.688, 18.74], [10.511, 2.207, 17.048], [5.306, 0.157, 17.207], [3.462, 9.198, 22.117], [6.964, 5.418, 20.73], [1.713, 10.345, 22.539], [10.399, 3.37, 18.608], [5.211, 10.345, 22.54], [1.709, 7.903, 22.492], [8.714, 5.091, 22.546], [5.172, 5.444, 16.892], [3.383, 2.789, 18.405], [6.962, 9.197, 22.12], [10.071, 0.102, 16.109], [1.712, 6.532, 21.022], [6.963, 0.165, 20.725], [3.46, 7.943, 20.537], [8.493, 4.088, 18.955], [0.52, 8.367, 13.585], [3.32, 3.023, 13.511], [7.596, 4.956, 14.854], [8.507, 5.356, 17.729], [5.287, 0.994, 15.014], [10.395, 7.72, 18.33], [10.277, 5.19, 17.409], [3.274, 4.174, 16.583], [1.145, 6.602, 15.495], [6.362, 0.283, 13.802], [7.556, 9.473, 7.996], [3.848, 8.03, 15.413], [0.938, 1.624, 12.993], [7.996, 0.423, 14.542], [7.083, 6.1, 16.919], [2.019, 10.564, 15.844]]}, "run_times": ["melt and quench of 2 cells with the learned potential PET-MAD, 64 runs (160 atoms): 2,497 to 6,176 s each on 4 vCPUs (AMD EPYC, Intel Xeon).", "r²SCAN relaxation, 125 runs (160 atoms): 102 to 936 s each on 16 vCPUs (AMD EPYC, Intel Xeon).", "HSE06 single point, 4 runs (160 atoms): 386 to 855 s each on 16 vCPUs (AMD EPYC, Intel Xeon)."]}